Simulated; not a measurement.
{"formula": "Co5FeS8", "space_group": "F-43m", "property": "electric field gradients and quadrupole couplings", "method": {"name": "r²SCAN", "program": "dft", "known_error": "In our tests on 74 crystals, none a known magnet or with a U, 83 quadrupole couplings lay typically 10% from the measured ones, but small ones can be far off, and in four salts with nearly degenerate d orbitals Fe's Mössbauer splittings were mostly 1.6 to 3 times too large."}, "notes": ["The gradients are for atoms at rest. Vzz is the tensor's principal value of largest size. A coupling is the size of eQVzz/h, for the isotope's tabulated quadrupole moment Q (Stone, IAEA, INDC(NDS)-0833, 2021). A site's number counts its element's sites in the structure's order.", "The gradients are those of the magnetic state, whose order, uneven filling of the orbitals or slight distortion can give a site a gradient or an asymmetry that the structure's symmetry forbids. Where it makes a site's atoms differ, the largest is given. An NQR line leaves out the hyperfine field of that order, which would split it.", "The remaining notes are on the crystal's structure and ground state.", "r²SCAN's large moments can open a gap in a chalcogenide or pnictide of Fe, Co or Ni that is really a metal, as FeSe is, though a real gap may also be over twice as wide.", "r²SCAN can choose the wrong magnetic order, or give one to a crystal that really has none."], "caution": "The crystal's structure or ground state is in some doubt; see the notes after the results.", "structure": {"cell": {"a": 9.485}, "sites": [["Co", "4a", 0, 0, 0], ["Co", "16e", 0.625, 0.625, 0.625], ["Fe", "4c", 0.25, 0.25, 0.25], ["S", "16e", 0.3877, 0.3877, 0.3877], ["S", "16e", 0.863, 0.863, 0.863]], "relaxed_in": "r²SCAN", "starting_structure": "a calculated one from the Alexandria database"}, "values": {"sites": {"Co1": {"Vzz_1e21_V_per_m2": 0.22, "asymmetry": 0.0, "Vzz_axis": "along ⟨100⟩", "isotope": "59Co", "quadrupole_coupling_size_MHz": 2.27, "highest_NQR_line_MHz": 0.487}, "Co2": {"Vzz_1e21_V_per_m2": -2.24, "asymmetry": 0.05, "Vzz_axis": "along ⟨111⟩", "isotope": "59Co", "quadrupole_coupling_size_MHz": 22.7, "highest_NQR_line_MHz": 4.87}, "Fe": {"Vzz_1e21_V_per_m2": 12.9, "asymmetry": 0.0}, "S1": {"Vzz_1e21_V_per_m2": -0.36, "asymmetry": 0.16, "isotope": "33S", "quadrupole_coupling_size_MHz": 0.607, "highest_NQR_line_MHz": 0.305}, "S2": {"Vzz_1e21_V_per_m2": 0.82, "asymmetry": 0.57, "isotope": "33S", "quadrupole_coupling_size_MHz": 1.37, "highest_NQR_line_MHz": 0.721}}}, "ground_state": {"method": "r²SCAN", "program": "dft", "energy_above_hull_meV_per_atom": 11, "magnetic_order": "ferrimagnetic", "kind_of_order_is_decided_in_this_method": false}, "notes_on_the_results": {"notes": ["By Löwdin's projections, Co1's d orbitals hold 7.58 electrons, and dxy + dx²−y² − (dxz + dyz)/2 − dz² is 0.00, with z along the axis of Vzz; Co2's d orbitals hold 7.76 electrons, and dxy + dx²−y² − (dxz + dyz)/2 − dz² is −0.03, with z along the axis of Vzz. These counts move charge from anions to cations, so they compare only between sites with like neighbours, and to about 0.03 electron. A positive imbalance makes Vzz more positive, but uneven p orbitals, which aren't counted, often outweigh it.", "The structure's symmetry would allow no gradient at Co1, but the magnetic order, or a distortion too slight to be shown, breaks that symmetry.", "The remaining notes are on the crystal's structure and ground state.", "The magnetic order is undecided, since the states that were compared may fill their orbitals differently.", "A distortion to a lower symmetry strains the crystal by up to 0.3% and shifts atoms by up to 0.01 Å, which is averaged out in the structure that is given."]}, "run_times": {"this_property": ["r²SCAN single point with electric field gradients, 2 runs (14 atoms, spin-polarised): 48 s (432 k-points) and 77 s (10×10×10 k-mesh) on 16 vCPUs (AMD EPYC).", "r²SCAN single point (14 atoms, 432 k-points, spin-polarised): 56 s on 16 vCPUs (AMD EPYC).", "Together these used 48 vCPU-minutes."]}}